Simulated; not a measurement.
{"formula": "KIr4O8", "space_group": "C2/m", "property": "electric field gradients and quadrupole couplings", "method": {"name": "r²SCAN", "program": "dft", "known_error": "These runs use the DFT code's usual PAW data, as the ground state did."}, "notes": ["The gradients are for atoms at rest. Vzz is the tensor's principal value of largest size. A coupling is the size of eQVzz/h, for the isotope's tabulated quadrupole moment Q (Stone, IAEA, INDC(NDS)-0833, 2021). A site's number counts its element's sites in the structure's order.", "Spin–orbit coupling is left out, which can move the gradients at and beside Ir. In our tests it moved some heavy elements' by next to nothing, and Bi's in Bi₂Se₃ by over half.", "The gradients are those of the magnetic state, whose order, uneven filling of the orbitals or slight distortion can give a site a gradient or an asymmetry that the structure's symmetry forbids. Where it makes a site's atoms differ, the largest is given. An NQR line leaves out the hyperfine field of that order, which would split it.", "The gradient at Ir depends on how its open d shell is filled, which spin–orbit coupling, left out here, can change. In our tests on four salts of Fe with nearly degenerate d orbitals, the splittings were mostly 1.6 to 3 times too large.", "The remaining notes are on the crystal's structure and ground state.", "A real form can lie above another if it is made at high pressure or temperature. DFT can also misrank two forms, as r²SCAN puts rutile above anatase, and hcp Co above bcc.", "Without a U, r²SCAN can turn an insulating oxide or halide with moments into a metal.", "The magnetic orders were compared without spin–orbit coupling, which is strong on Ir, and can change which is lowest.", "r²SCAN can give a metal moments that are too large, or that the real one lacks, and can choose the wrong order."], "caution": "Some of these results are doubtful; see the notes after them.", "structure": {"cell": {"a": 14.167, "b": 3.181, "c": 9.915, "beta": 133.33}, "sites": [["K", "2a", 0, 0, 0], ["Ir", "4i", 0.1632, 0, 0.8136], ["Ir", "4i", 0.3547, 0, 0.5223], ["O", "4i", 0.1462, 0, 0.6005], ["O", "4i", 0.1593, 0, 0.361], ["O", "4i", 0.2108, 0, 0.0595], ["O", "4i", 0.4539, 0, 0.2882]], "relaxed_in": "r²SCAN", "starting_structure": "a calculated one from the Materials Project"}, "values": {"sites": {"K": {"Vzz_1e21_V_per_m2": 7.69, "asymmetry": 0.2, "isotope": "39K", "quadrupole_coupling_size_MHz": 11.2, "highest_NQR_line_MHz": 5.65}, "Ir1": {"Vzz_1e21_V_per_m2": 13.6, "asymmetry": 0.79, "Vzz_axis": "at 66° to its shortest bond (to O)", "isotope": "191Ir", "quadrupole_coupling_size_MHz": 269, "highest_NQR_line_MHz": 148}, "Ir2": {"Vzz_1e21_V_per_m2": -10.3, "asymmetry": 0.85, "Vzz_axis": "along b", "isotope": "191Ir", "quadrupole_coupling_size_MHz": 203, "highest_NQR_line_MHz": 113}, "O1": {"Vzz_1e21_V_per_m2": -7.91, "asymmetry": 0.21, "isotope": "17O", "quadrupole_coupling_size_MHz": 4.9, "highest_NQR_line_MHz": 1.46}, "O2": {"Vzz_1e21_V_per_m2": -6.21, "asymmetry": 0.07, "isotope": "17O", "quadrupole_coupling_size_MHz": 3.84, "highest_NQR_line_MHz": 1.15}, "O3": {"Vzz_1e21_V_per_m2": -6.07, "asymmetry": 0.07, "isotope": "17O", "quadrupole_coupling_size_MHz": 3.76, "highest_NQR_line_MHz": 1.13}, "O4": {"Vzz_1e21_V_per_m2": -8.58, "asymmetry": 0.18, "isotope": "17O", "quadrupole_coupling_size_MHz": 5.31, "highest_NQR_line_MHz": 1.58}}}, "ground_state": {"method": "r²SCAN", "program": "dft", "energy_above_hull_meV_per_atom": 40, "magnetic_order": "antiferromagnetic", "kind_of_order_is_decided_in_this_method": false}, "notes_on_the_results": {"notes": ["By Löwdin's projections in the DFT code, Ir1's d orbitals hold 7.12 electrons, and dxy + dx²−y² − (dxz + dyz)/2 − dz² is −0.15, with z along the axis of Vzz; Ir2's d orbitals hold 7.13 electrons, and dxy + dx²−y² − (dxz + dyz)/2 − dz² is +0.06, with z along the axis of Vzz. These counts move charge from anions to cations, so they compare only between sites with like neighbours, and to about 0.03 electron. A positive imbalance makes Vzz more positive, but uneven p orbitals, which aren't counted, often outweigh it.", "The gradient at Ir1 and Ir2 is less sure than the known error says.", "At K, O1, O2, O3 and O4, a coarser mesh of k-points may change the gradient by up to a quarter, or by 0.04 × 10²¹ V/m² where it is small.", "Where the asymmetry is near 1, Vzz's sign and axis say little.", "The remaining notes are on the crystal's structure and ground state.", "Another structure of this formula, a measured one (COD 4338122) in space group I4/m, lies 25 meV per atom below the crystal.", "The magnetic order is undecided, since the lowest states are too close to rank with confidence.", "Spin–orbit coupling takes the ground state's density of states at the Fermi level from 0.28 to 0.49 per eV per atom."]}, "run_times": {"this_property": ["r²SCAN single point with electric field gradients (26 atoms, 324 k-points, spin-polarised): 88 s on 16 vCPUs (Intel Xeon).", "r²SCAN single point with electric field gradients on a coarser k-mesh as a check (26 atoms, 180 k-points, spin-polarised): 54 s on 16 vCPUs (Intel Xeon).", "r²SCAN single point (26 atoms, 324 k-points, spin-polarised): 75 s on 16 vCPUs (AMD EPYC).", "Together these used 58 vCPU-minutes."]}}